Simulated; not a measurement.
{"formula": "BaAg2In6", "space_group": "P4/mmm", "property": "electric field gradients and quadrupole couplings", "method": {"name": "r²SCAN", "program": "dft", "known_error": "In our tests on 74 crystals, 83 quadrupole couplings of various elements lay typically 10% from the measured ones, and within 25% four times in five, though small ones can be far off."}, "notes": ["The gradients are for atoms at rest. Vzz is the tensor's principal value of largest size. A coupling is the size of eQVzz/h, for the isotope's tabulated quadrupole moment Q (Stone, IAEA, INDC(NDS)-0833, 2021). A site's number counts its element's sites in the structure's order.", "Spin–orbit coupling is left out, which can move the gradients at and beside In. In our tests it moved some heavy elements' by next to nothing, and Bi's in Bi₂Se₃ by over half."], "caution": "Some of these results are doubtful; see the notes after them.", "structure": {"cell": {"a": 5.206, "c": 8.831}, "sites": [["Ba", "1a", 0, 0, 0], ["Ag", "2h", 0.5, 0.5, 0.1548], ["In", "1b", 0, 0, 0.5], ["In", "1d", 0.5, 0.5, 0.5], ["In", "4i", 0, 0.5, 0.296]], "relaxed_in": "r²SCAN", "starting_structure": "a calculated one from the Alexandria database"}, "values": {"sites": {"Ba": {"Vzz_1e21_V_per_m2": 2.51, "asymmetry": 0.0, "isotope": "137Ba", "quadrupole_coupling_size_MHz": 14.3, "highest_NQR_line_MHz": 7.17}, "Ag": {"Vzz_1e21_V_per_m2": -1.91, "asymmetry": 0.0}, "In1": {"Vzz_1e21_V_per_m2": -4.82, "asymmetry": 0.0, "Vzz_axis": "along c", "isotope": "115In", "quadrupole_coupling_size_MHz": 89.9, "highest_NQR_line_MHz": 15.0}, "In2": {"Vzz_1e21_V_per_m2": -6.32, "asymmetry": 0.0, "Vzz_axis": "along c (towards a neighbouring Ag)", "isotope": "115In", "quadrupole_coupling_size_MHz": 118, "highest_NQR_line_MHz": 19.7}, "In3": {"Vzz_1e21_V_per_m2": 5.41, "asymmetry": 0.06, "Vzz_axis": "at right angles to c", "isotope": "115In", "quadrupole_coupling_size_MHz": 101, "highest_NQR_line_MHz": 16.8}}}, "ground_state": {"method": "r²SCAN", "program": "dft", "energy_above_hull_meV_per_atom": 116, "magnetic_order": "none"}, "notes_on_the_results": {"notes": ["At In2, a coarser mesh of k-points changes the gradient by 8%.", "By Löwdin's projections, In1's p orbital along the axis of Vzz holds 0.69 electrons, and the two across it 0.60 each on average; In2's p orbital along the axis of Vzz holds 0.70 electrons, and the two across it 0.55 each on average; In3's p orbital along the axis of Vzz holds 0.57 electrons, and the two across it 0.69 each on average. These counts move charge from anions to cations, so they compare only between sites with like neighbours, and to about 0.03 electron. In our tests an imbalance of under 0.2 electron followed the gradient poorly.", "At Ba and Ag, a coarser mesh of k-points may change the gradient by up to a quarter, or by 0.04 × 10²¹ V/m² where it is small."]}, "run_times": {"this_property": ["r²SCAN single point with electric field gradients (9 atoms, 1,690 k-points): 17 s on 16 vCPUs (AMD EPYC).", "r²SCAN single point with electric field gradients (9 atoms, 720 k-points): 32 s on 4 vCPUs (AMD EPYC).", "r²SCAN single point (9 atoms, 384 k-points): 30 s on 4 vCPUs (AMD EPYC).", "Together these used 8.7 vCPU-minutes."]}}